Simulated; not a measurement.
{"series": "on several surfaces: SiMe₃Cl dissociates at its bond to Cl", "what_changes": "the surface", "about": "These values are gathered from the members' own records, and the series may have further members that aren't given here. A pair of members is compared in the methods that have both. The methods disagree on it if two put it in opposite orders, each by more than any stated margin, and it's otherwise too close to tell if one is within that margin. Signs are counted likewise. A percentage is null where the mean size is within the margin. Agreement between methods doesn't show that they're right.", "quantities": [{"quantity": "the barrier from the lowest earlier minimum on the surface to the saddle, in eV", "methods_and_checks": [{"for": ["bare Si(100), with buckled dimers (p(2×2))", "bare monoclinic HfO₂(-111)", "bare α-Al₂O₃(0001)"], "about": "Plane-wave PAW DFT on slabs in the DFT code, with no zero-point terms. A learned potential proposed the structures, r²SCAN+rVV10 converged them, and any other method is a single point on those. This sort of step missed our check against measurements. Against 2 measured activation energies of water's and methanol's sticking on Si(001), with zero-point terms added, r²SCAN+rVV10 was off by 0.45 eV on average (123% of their mean size), and too low in each. On the same structures the error was 0.27 eV (74%) in HSE06-D3(BJ), 0.33 eV (92%) in rev-vdW-DF2, 0.15 eV (40%) in RPBE. An apparent activation energy of sticking is only a rough measure of the saddle's energy from the gas. No precursor was checked. RPBE has no dispersion term, so can put a state that dispersion binds, as it does a large adsorbed molecule, far too high. The methods' agreement is therefore also counted without it."}, {"for": ["bare TiN(100)"], "about": "Plane-wave PAW DFT on slabs in the DFT code, with no zero-point terms. A learned potential proposed the structures, r²SCAN+rVV10 converged them, and any other method is a single point on those. This sort of step missed our check against measurements. Against 10 barriers from the gas to the dissociation of H₂, CH₄ and NH₃ on elemental metals, derived from experiments, r²SCAN+rVV10 was off by 0.34 eV on average (55% of their mean size), and too low in 9. Of 24 differences over 0.3 eV between those cases, r²SCAN+rVV10 had the right sign in 24, and was off by 0.26 eV (35%) on average. Most of the references are for a rigid face, where ours relaxes. That of H₂ on Ru is on the way in from the gas, where ours is a later saddle. No precursor was checked. RPBE has no dispersion term, so can put a state that dispersion binds, as it does a large adsorbed molecule, far too high. The methods' agreement is therefore also counted without it."}], "members": [{"member": "bare Si(100), with buckled dimers (p(2×2))", "note": "Its own record lists a doubt.", "r²SCAN+rVV10": 0.35, "HSE06-D3(BJ)": 0.34, "rev-vdW-DF2": 0.36, "RPBE": 0.45}, {"member": "bare TiN(100)", "note": "Its own record lists a doubt. The program warned of one of its states in rev-vdW-DF2 and RPBE.", "r²SCAN+rVV10": 0.86, "rev-vdW-DF2": 0.9, "RPBE": 1.03}, {"member": "bare monoclinic HfO₂(-111)", "note": "Its value was withheld."}, {"member": "bare α-Al₂O₃(0001)", "r²SCAN+rVV10": 1.28, "HSE06-D3(BJ)": 1.24, "rev-vdW-DF2": 1.22, "RPBE": 1.43, "ωB97M-V": 1.26}], "agreement": {"margin": 0.03, "all methods but RPBE": {"on_each_member's_sign": {"agree": 3, "disagree": 0}, "on_each_pair's_order": {"agree": 3, "disagree": 0}}, "all methods": {"on_each_member's_sign": {"agree": 3, "disagree": 0}, "on_each_pair's_order": {"agree": 3, "disagree": 0}}, "rev-vdW-DF2 against r²SCAN+rVV10": {"on_each_member's_sign": {"agree": 3, "disagree": 0}, "on_each_pair's_order": {"agree": 3, "disagree": 0}, "mean_difference": -0.00333, "mean_absolute_difference_as_percent_of_the_mean_size": 4.4, "mean_absolute_difference_in_changes_between_members_as_percent_of_their_mean_size": 10.8}, "HSE06-D3(BJ) against r²SCAN+rVV10": {"on_each_member's_sign": {"agree": 2, "disagree": 0}, "on_each_pair's_order": {"agree": 1, "disagree": 0}, "mean_difference": -0.025, "mean_absolute_difference_as_percent_of_the_mean_size": 3.1, "mean_absolute_difference_in_changes_between_members_as_percent_of_their_mean_size": 3.2}, "RPBE against r²SCAN+rVV10": {"on_each_member's_sign": {"agree": 3, "disagree": 0}, "on_each_pair's_order": {"agree": 3, "disagree": 0}, "mean_difference": 0.14, "mean_absolute_difference_as_percent_of_the_mean_size": 16.9, "mean_absolute_difference_in_changes_between_members_as_percent_of_their_mean_size": 7.5}}}, {"quantity": "the largest rise on the whole way from the reactants to the products, any desorption included, in eV", "methods_and_checks": [{"for": ["bare Si(100), with buckled dimers (p(2×2))", "bare monoclinic HfO₂(-111)", "bare α-Al₂O₃(0001)"], "about": "Plane-wave PAW DFT on slabs in the DFT code, with no zero-point terms. A learned potential proposed the structures, r²SCAN+rVV10 converged them, and any other method is a single point on those. This sort of step missed our check against measurements. Against 2 measured activation energies of water's and methanol's sticking on Si(001), with zero-point terms added, r²SCAN+rVV10 was off by 0.45 eV on average (123% of their mean size), and too low in each. On the same structures the error was 0.27 eV (74%) in HSE06-D3(BJ), 0.33 eV (92%) in rev-vdW-DF2, 0.15 eV (40%) in RPBE. An apparent activation energy of sticking is only a rough measure of the saddle's energy from the gas. No precursor was checked. RPBE has no dispersion term, so can put a state that dispersion binds, as it does a large adsorbed molecule, far too high. The methods' agreement is therefore also counted without it."}, {"for": ["bare TiN(100)"], "about": "Plane-wave PAW DFT on slabs in the DFT code, with no zero-point terms. A learned potential proposed the structures, r²SCAN+rVV10 converged them, and any other method is a single point on those. This sort of step missed our check against measurements. Against 10 barriers from the gas to the dissociation of H₂, CH₄ and NH₃ on elemental metals, derived from experiments, r²SCAN+rVV10 was off by 0.34 eV on average (55% of their mean size), and too low in 9. Of 24 differences over 0.3 eV between those cases, r²SCAN+rVV10 had the right sign in 24, and was off by 0.26 eV (35%) on average. Most of the references are for a rigid face, where ours relaxes. That of H₂ on Ru is on the way in from the gas, where ours is a later saddle. No precursor was checked. RPBE has no dispersion term, so can put a state that dispersion binds, as it does a large adsorbed molecule, far too high. The methods' agreement is therefore also counted without it."}], "members": [{"member": "bare Si(100), with buckled dimers (p(2×2))", "note": "Its own record lists a doubt.", "r²SCAN+rVV10": 0.35, "HSE06-D3(BJ)": 0.34, "rev-vdW-DF2": 0.36, "RPBE": 0.48}, {"member": "bare TiN(100)", "note": "Its own record lists a doubt. The program warned of one of its states in rev-vdW-DF2 and RPBE.", "r²SCAN+rVV10": 0.86, "rev-vdW-DF2": 0.9, "RPBE": 1.4}, {"member": "bare monoclinic HfO₂(-111)", "note": "Its value was withheld."}, {"member": "bare α-Al₂O₃(0001)", "r²SCAN+rVV10": 1.28, "HSE06-D3(BJ)": 1.24, "rev-vdW-DF2": 1.22, "RPBE": 1.43, "ωB97M-V": 1.26}], "agreement": {"margin": 0.03, "all methods but RPBE": {"on_each_member's_sign": {"agree": 3, "disagree": 0}, "on_each_pair's_order": {"agree": 3, "disagree": 0}}, "all methods": {"on_each_member's_sign": {"agree": 3, "disagree": 0}, "on_each_pair's_order": {"agree": 2, "disagree": 0, "too_close_to_tell": 1}}, "rev-vdW-DF2 against r²SCAN+rVV10": {"on_each_member's_sign": {"agree": 3, "disagree": 0}, "on_each_pair's_order": {"agree": 3, "disagree": 0}, "mean_difference": -0.00333, "mean_absolute_difference_as_percent_of_the_mean_size": 4.4, "mean_absolute_difference_in_changes_between_members_as_percent_of_their_mean_size": 10.8}, "HSE06-D3(BJ) against r²SCAN+rVV10": {"on_each_member's_sign": {"agree": 2, "disagree": 0}, "on_each_pair's_order": {"agree": 1, "disagree": 0}, "mean_difference": -0.025, "mean_absolute_difference_as_percent_of_the_mean_size": 3.1, "mean_absolute_difference_in_changes_between_members_as_percent_of_their_mean_size": 3.2}, "RPBE against r²SCAN+rVV10": {"on_each_member's_sign": {"agree": 3, "disagree": 0}, "on_each_pair's_order": {"agree": 2, "disagree": 0, "too_close_to_tell": 1}, "mean_difference": 0.273, "mean_absolute_difference_as_percent_of_the_mean_size": 32.9, "mean_absolute_difference_in_changes_between_members_as_percent_of_their_mean_size": 44.1}}}, {"quantity": "the saddle's energy from the gas, in eV", "methods_and_checks": [{"for": ["bare Si(100), with buckled dimers (p(2×2))", "bare monoclinic HfO₂(-111)", "bare α-Al₂O₃(0001)"], "about": "Plane-wave PAW DFT on slabs in the DFT code, with no zero-point terms. A learned potential proposed the structures, r²SCAN+rVV10 converged them, and any other method is a single point on those. This sort of step missed our check against measurements. Against 2 measured activation energies of water's and methanol's sticking on Si(001), with zero-point terms added, r²SCAN+rVV10 was off by 0.45 eV on average (123% of their mean size), and too low in each. On the same structures the error was 0.27 eV (74%) in HSE06-D3(BJ), 0.33 eV (92%) in rev-vdW-DF2, 0.15 eV (40%) in RPBE. An apparent activation energy of sticking is only a rough measure of the saddle's energy from the gas. No precursor was checked. RPBE has no dispersion term, so can put a state that dispersion binds, as it does a large adsorbed molecule, far too high. The methods' agreement is therefore also counted without it."}, {"for": ["bare TiN(100)"], "about": "Plane-wave PAW DFT on slabs in the DFT code, with no zero-point terms. A learned potential proposed the structures, r²SCAN+rVV10 converged them, and any other method is a single point on those. This sort of step missed our check against measurements. Against 10 barriers from the gas to the dissociation of H₂, CH₄ and NH₃ on elemental metals, derived from experiments, r²SCAN+rVV10 was off by 0.34 eV on average (55% of their mean size), and too low in 9. Of 24 differences over 0.3 eV between those cases, r²SCAN+rVV10 had the right sign in 24, and was off by 0.26 eV (35%) on average. Most of the references are for a rigid face, where ours relaxes. That of H₂ on Ru is on the way in from the gas, where ours is a later saddle. No precursor was checked. RPBE has no dispersion term, so can put a state that dispersion binds, as it does a large adsorbed molecule, far too high. The methods' agreement is therefore also counted without it."}], "members": [{"member": "bare Si(100), with buckled dimers (p(2×2))", "note": "Its own record lists a doubt.", "r²SCAN+rVV10": -0.33, "HSE06-D3(BJ)": -0.49, "rev-vdW-DF2": -0.29, "RPBE": 0.48}, {"member": "bare TiN(100)", "note": "Its own record lists a doubt. The program warned of one of its states in rev-vdW-DF2 and RPBE.", "rev-vdW-DF2": 0.33, "RPBE": 1.4}, {"member": "bare monoclinic HfO₂(-111)", "note": "Its value was withheld."}, {"member": "bare α-Al₂O₃(0001)", "HSE06-D3(BJ)": -0.07, "rev-vdW-DF2": 0.22, "RPBE": 1.21, "ωB97M-V": 0.12}]}, {"quantity": "the adsorption energy, in eV", "methods_and_checks": [{"for": ["bare Si(100), with buckled dimers (p(2×2))", "bare monoclinic HfO₂(-111)", "bare α-Al₂O₃(0001)"], "about": "Plane-wave PAW DFT on slabs in the DFT code, with no zero-point terms. A learned potential proposed the structures, r²SCAN+rVV10 converged them, and any other method is a single point on those. This sort of step missed our check against measurements. Against 2 measured activation energies of water's and methanol's sticking on Si(001), with zero-point terms added, r²SCAN+rVV10 was off by 0.45 eV on average (123% of their mean size), and too low in each. On the same structures the error was 0.27 eV (74%) in HSE06-D3(BJ), 0.33 eV (92%) in rev-vdW-DF2, 0.15 eV (40%) in RPBE. An apparent activation energy of sticking is only a rough measure of the saddle's energy from the gas. No precursor was checked. RPBE has no dispersion term, so can put a state that dispersion binds, as it does a large adsorbed molecule, far too high. The methods' agreement is therefore also counted without it."}, {"for": ["bare TiN(100)"], "about": "Plane-wave PAW DFT on slabs in the DFT code, with no zero-point terms. A learned potential proposed the structures, r²SCAN+rVV10 converged them, and any other method is a single point on those. This sort of step missed our check against measurements. Against 10 barriers from the gas to the dissociation of H₂, CH₄ and NH₃ on elemental metals, derived from experiments, r²SCAN+rVV10 was off by 0.34 eV on average (55% of their mean size), and too low in 9. Of 24 differences over 0.3 eV between those cases, r²SCAN+rVV10 had the right sign in 24, and was off by 0.26 eV (35%) on average. Most of the references are for a rigid face, where ours relaxes. That of H₂ on Ru is on the way in from the gas, where ours is a later saddle. No precursor was checked. RPBE has no dispersion term, so can put a state that dispersion binds, as it does a large adsorbed molecule, far too high. The methods' agreement is therefore also counted without it."}], "members": [{"member": "bare Si(100), with buckled dimers (p(2×2))", "note": "Its own record lists a doubt.", "r²SCAN+rVV10": -0.68, "HSE06-D3(BJ)": -0.83, "rev-vdW-DF2": -0.65, "RPBE": 0.03}, {"member": "bare TiN(100)", "note": "Its own record lists a doubt. The program warned of one of its states in rev-vdW-DF2 and RPBE.", "r²SCAN+rVV10": -0.7, "rev-vdW-DF2": -0.57, "RPBE": 0.37}, {"member": "bare monoclinic HfO₂(-111)", "note": "Its own record lists a doubt.", "r²SCAN+rVV10": -0.85, "HSE06-D3(BJ)": -0.99, "rev-vdW-DF2": -0.7, "RPBE": 0.21, "ωB97M-V": -0.91}, {"member": "bare α-Al₂O₃(0001)", "r²SCAN+rVV10": -1.12, "HSE06-D3(BJ)": -1.31, "rev-vdW-DF2": -1.0, "RPBE": -0.22, "ωB97M-V": -1.14}], "agreement": {"margin": 0.03, "all methods but RPBE": {"on_each_member's_sign": {"agree": 4, "disagree": 0}, "on_each_pair's_order": {"agree": 5, "disagree": 0, "too_close_to_tell": 1}}, "all methods": {"on_each_member's_sign": {"agree": 1, "disagree": 2, "too_close_to_tell": 1}, "on_each_pair's_order": {"agree": 4, "disagree": 1, "too_close_to_tell": 1}}, "rev-vdW-DF2 against r²SCAN+rVV10": {"on_each_member's_sign": {"agree": 4, "disagree": 0}, "on_each_pair's_order": {"agree": 5, "disagree": 0, "too_close_to_tell": 1}, "mean_difference": 0.108, "mean_absolute_difference_as_percent_of_the_mean_size": 12.8, "mean_absolute_difference_in_changes_between_members_as_percent_of_their_mean_size": 25.2}, "HSE06-D3(BJ) against r²SCAN+rVV10": {"on_each_member's_sign": {"agree": 3, "disagree": 0}, "on_each_pair's_order": {"agree": 3, "disagree": 0}, "mean_absolute_difference_as_percent_of_the_mean_size": 18.1, "mean_absolute_difference_in_changes_between_members_as_percent_of_their_mean_size": 11.4}, "ωB97M-V against r²SCAN+rVV10": {"on_each_member's_sign": {"agree": 2, "disagree": 0}, "on_each_pair's_order": {"agree": 1, "disagree": 0}, "mean_difference": -0.04, "mean_absolute_difference_as_percent_of_the_mean_size": 4.1, "mean_absolute_difference_in_changes_between_members_as_percent_of_their_mean_size": 14.8}, "RPBE against r²SCAN+rVV10": {"on_each_member's_sign": {"agree": 1, "disagree": 2, "too_close_to_tell": 1}, "on_each_pair's_order": {"agree": 4, "disagree": 1, "too_close_to_tell": 1}, "mean_difference": 0.935, "mean_absolute_difference_as_percent_of_the_mean_size": 111.6, "mean_absolute_difference_in_changes_between_members_as_percent_of_their_mean_size": 84.4}}}, {"quantity": "the reaction energy, in eV", "methods_and_checks": [{"for": ["bare Si(100), with buckled dimers (p(2×2))", "bare monoclinic HfO₂(-111)", "bare α-Al₂O₃(0001)"], "about": "Plane-wave PAW DFT on slabs in the DFT code, with no zero-point terms. A learned potential proposed the structures, r²SCAN+rVV10 converged them, and any other method is a single point on those. This sort of step missed our check against measurements. Against 2 measured activation energies of water's and methanol's sticking on Si(001), with zero-point terms added, r²SCAN+rVV10 was off by 0.45 eV on average (123% of their mean size), and too low in each. On the same structures the error was 0.27 eV (74%) in HSE06-D3(BJ), 0.33 eV (92%) in rev-vdW-DF2, 0.15 eV (40%) in RPBE. An apparent activation energy of sticking is only a rough measure of the saddle's energy from the gas. No precursor was checked. RPBE has no dispersion term, so can put a state that dispersion binds, as it does a large adsorbed molecule, far too high. The methods' agreement is therefore also counted without it."}, {"for": ["bare TiN(100)"], "about": "Plane-wave PAW DFT on slabs in the DFT code, with no zero-point terms. A learned potential proposed the structures, r²SCAN+rVV10 converged them, and any other method is a single point on those. This sort of step missed our check against measurements. Against 10 barriers from the gas to the dissociation of H₂, CH₄ and NH₃ on elemental metals, derived from experiments, r²SCAN+rVV10 was off by 0.34 eV on average (55% of their mean size), and too low in 9. Of 24 differences over 0.3 eV between those cases, r²SCAN+rVV10 had the right sign in 24, and was off by 0.26 eV (35%) on average. Most of the references are for a rigid face, where ours relaxes. That of H₂ on Ru is on the way in from the gas, where ours is a later saddle. No precursor was checked. RPBE has no dispersion term, so can put a state that dispersion binds, as it does a large adsorbed molecule, far too high. The methods' agreement is therefore also counted without it."}], "members": [{"member": "bare Si(100), with buckled dimers (p(2×2))", "note": "Its own record lists a doubt.", "r²SCAN+rVV10": -2.34, "HSE06-D3(BJ)": -2.53, "rev-vdW-DF2": -2.18, "RPBE": -1.34}, {"member": "bare TiN(100)", "note": "Its own record lists a doubt.", "r²SCAN+rVV10": -1.43, "rev-vdW-DF2": -1.11, "RPBE": 0.35}, {"member": "bare monoclinic HfO₂(-111)", "note": "Its own record says why its value may be off, so it's left out here."}, {"member": "bare α-Al₂O₃(0001)", "r²SCAN+rVV10": -2.12, "HSE06-D3(BJ)": -2.34, "rev-vdW-DF2": -1.85, "RPBE": -0.58, "ωB97M-V": -2.18}], "agreement": {"margin": 0.03, "all methods but RPBE": {"on_each_member's_sign": {"agree": 3, "disagree": 0}, "on_each_pair's_order": {"agree": 3, "disagree": 0}}, "all methods": {"on_each_member's_sign": {"agree": 2, "disagree": 1}, "on_each_pair's_order": {"agree": 3, "disagree": 0}}, "rev-vdW-DF2 against r²SCAN+rVV10": {"on_each_member's_sign": {"agree": 3, "disagree": 0}, "on_each_pair's_order": {"agree": 3, "disagree": 0}, "mean_difference": 0.25, "mean_absolute_difference_as_percent_of_the_mean_size": 12.7, "mean_absolute_difference_in_changes_between_members_as_percent_of_their_mean_size": 17.6}, "HSE06-D3(BJ) against r²SCAN+rVV10": {"on_each_member's_sign": {"agree": 2, "disagree": 0}, "on_each_pair's_order": {"agree": 1, "disagree": 0}, "mean_difference": -0.205, "mean_absolute_difference_as_percent_of_the_mean_size": 9.2, "mean_absolute_difference_in_changes_between_members_as_percent_of_their_mean_size": 13.6}, "RPBE against r²SCAN+rVV10": {"on_each_member's_sign": {"agree": 2, "disagree": 1}, "on_each_pair's_order": {"agree": 3, "disagree": 0}, "mean_difference": 1.44, "mean_absolute_difference_as_percent_of_the_mean_size": 73.3, "mean_absolute_difference_in_changes_between_members_as_percent_of_their_mean_size": 85.7}}}]}